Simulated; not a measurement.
{"formula": "Mg3(PO4)2", "space_group": "P2_1/c", "property": "surface energy and band edges", "of": {"face": "(0 1 1)", "termination": "O, with Mg at 0.90 Å, O at 1.09 Å, P at 1.29 Å and O at 1.69 Å beneath it as cut"}, "method": {"name": "r²SCAN on a slab, with HSE06 for the band edges that are marked so", "program": "dft", "known_error": "In our tests on ten faces, ionisation energies were on average 0.4 eV off in HSE06 and 0.8 in r²SCAN, and up to 1.1 and 1.7 too low (MgO), and seven faces' affinities 0.3 and 0.4 eV off on average, and up to 0.9 and 1.2; the surface energy is untested."}, "notes": ["The band edges are the crystal's own, and leave out the face's states in the gap.", "The cut isn't flat, but goes round some atoms.", "The cut breaks 10.6 Mg–O (1.97 to 2.14 Å) bonds per nm², for the two new faces together.", "The slab is bare and stoichiometric. A learned potential (PET-OMat) chose its cut and starting positions, from which r²SCAN relaxed it, with its middle held. A reconstruction may have been missed.", "The remaining notes are on the crystal's structure and ground state.", "The gap in r²SCAN is typically 20 to 30% too narrow, by our tests."], "values": {"surface_energy_J_per_m2": 0.77, "ionisation_energy_eV": 8.26, "electron_affinity_eV": 2.32, "ionisation_energy_hse06_eV": 9.14, "electron_affinity_hse06_eV": 2.02, "gap_at_face_eV": 4.87, "filled_surface_states_above_valence_top_eV": 1.07, "tensile_surface_stress_averaged_over_directions_N_per_m": 0.9, "outer_atoms_move_out_from_slab_middle_A": {"O": -0.11}}, "structure": {"cell": {"a": 5.085, "b": 8.208, "c": 8.847, "beta": 120.93}, "sites": [["Mg", "2a", 0, 0, 0], ["Mg", "4e", 0.0119, 0.1435, 0.6077], ["P", "4e", 0.3364, 0.6952, 0.3011], ["O", "4e", 0.1825, 0.6354, 0.7395], ["O", "4e", 0.1922, 0.5753, 0.145], ["O", "4e", 0.26, 0.6449, 0.4417], ["O", "4e", 0.3172, 0.1988, 0.1233]], "relaxed_in": "r²SCAN", "starting_structure": "a measured one from the Crystallography Open Database", "slab": {"atoms": 78, "thickness_A": 16.7, "surface_cell": {"a": 5.08, "b": 11.19, "gamma": 87.2}}}, "ground_state": {"method": "r²SCAN", "program": "dft", "energy_above_hull_meV_per_atom": 0, "magnetic_order": "none"}, "run_times": {"this_property": ["The learned potential PET-OMat, first guess at the structure, which DFT may not use (26 atoms): 10 s on 4 vCPUs (AMD EPYC).", "The learned potential PET-OMat, screening and relaxations of candidate slabs, 4 runs: from 5.1 min (at most 128 atoms, 1 face) to 13 min (at most 200 atoms, 1 face) on 16 vCPUs, summing to 34 min.", "r²SCAN relaxation in a fixed cell, 6 runs (cell with vacuum): from 30 s (52 atoms, 8 k-points, 5 steps) to 98 s (156 atoms, 4 k-points, 6 steps) on 16 vCPUs (AMD EPYC), summing to 5.7 min.", "r²SCAN single point, 3 runs: from 25 s (26 atoms, 40 k-points) to 38 s (52 atoms, 24 k-points) on 4 vCPUs, summing to 97 s.", "r²SCAN single point, 9 runs: from 9 s (52 atoms, 18 k-points) to 57 s (156 atoms, 6 k-points, cell with vacuum) on 16 vCPUs (AMD EPYC), summing to 4.8 min.", "r²SCAN single point with band energies, 3 runs (cell with vacuum): from 78 s (78 atoms, 8 k-points, bands at 22 k-points) to 2.9 min (156 atoms, 6 k-points, bands at 17 k-points) on 16 vCPUs (AMD EPYC), summing to 6.4 min.", "r²SCAN single point with band energies, 2 runs (26 atoms, bands at 1 k-point): 9 s (20 k-points) and 15 s (24 k-points) on 4 vCPUs (AMD EPYC).", "HSE06 single point with band energies (26 atoms, 20 k-points, bands at 2 k-points): 23 s on 16 vCPUs (AMD EPYC).", "HSE06 single point (52 atoms, 6 k-points, cell with vacuum): 19 min on 16 vCPUs (AMD EPYC).", "HSE06 single point, 2 runs (104 atoms, 4 k-points, cell with vacuum): 26 to 96 min each on 32 vCPUs (AMD EPYC).", "Together these used 84 vCPU-hours.", "These runs were for 3 cuts of its faces together."]}}